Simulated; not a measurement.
{"formula": "CaNi3(CO3)4", "space_group": "R32", "property": "refractive index and optical absorption", "method": {"name": "r²SCAN+U by independent particles, moved to HSE06's gap, without excitons, local fields, phonons or spin–orbit coupling", "program": "dft", "known_error": "We have no test on magnets, and in our tests on 54 other crystals with direct gaps over 1.2 eV, it missed the refractive index measured below the gap by 3% on average."}, "notes": ["In a magnet one shift for all transitions is crude, and those within an ion's own shell, which colour many such crystals, are missing.", "The onsets share the error of HSE06's gap. In our tests on 44 magnetic insulators of 3d metals, HSE06 missed the measured gap, mostly an edge of absorption, by 0.7 eV on average, and was usually too wide.", "Coordinates of k are in the reciprocal axes of the conventional cell.", "The remaining notes are on the crystal's structure and ground state.", "In our tests on oxides of divalent Mn or Ni, the gap in r²SCAN with a U was mostly too narrow, by up to 1.8 eV.", "r²SCAN+U can choose the wrong magnetic order, or give one to a crystal that really has none."], "caution": "Some of these results are doubtful; see the notes after them.", "values": {"refractive_index_at_long_wavelengths": 1.76, "electronic_permittivity": 3.09, "refractive_index_at_589_nm": 1.78, "refractive_index_at_589_nm_by_polarisation": {"across c": 1.85, "along c": 1.64}, "birefringence_at_long_wavelengths": 0.199, "birefringence_at_589_nm": 0.211, "abbe_number": 48, "onset_of_direct_absorption_at_1_per_μm_eV": 5.37, "onset_above_band_gap_eV": 0.31, "onset_of_direct_absorption_at_10_per_μm_eV": 5.94, "direct_absorption_at_589_nm_per_μm": 0, "efficiency_of_an_ideal_solar_cell_0.5_μm_thick_by_direct_absorption_percent": 0.0}, "structure": {"cell": {"a": 9.466, "c": 7.713}, "sites": [["Ca", "3a", 0, 0, 0], ["Ni", "9d", 0.5435, 0, 0], ["C", "3b", 0, 0, 0.5], ["C", "9e", 0.4547, 0, 0.5], ["O", "9e", 0.5913, 0, 0.5], ["O", "9e", 0.8643, 0, 0.5], ["O", "18f", 0.0109, 0.2078, 0.1823]], "relaxed_in": "r²SCAN+U (U = 2.4 eV on Ni)", "starting_structure": "a calculated one from the Open Quantum Materials Database"}, "ground_state": {"method": "r²SCAN+U", "program": "dft", "energy_above_hull_meV_per_atom": 22, "magnetic_order": "ferrimagnetic", "kind_of_order_is_decided_in_this_method": false}, "notes_on_the_results": {"notes": ["Every transition is moved up by 1.27 eV, which makes the least direct gap 5.24 eV, as in HSE06. The band gap in HSE06 is 5.06 eV, and without a phonon or the flip of a spin nothing is absorbed between the two.", "The transition across r²SCAN+U's least direct gap, at the zone-boundary point k = (0.5, 0.5, 0), is forbidden or nearly so: its Kane energy 2|p|²/m is under 0.01 eV. The first transition at that point whose mean Kane energy is 1 eV or more lies 2.24 eV higher.", "The polarisations' onsets lie close together: their spread, from where one reaches 1 per μm to where all do, is 0.08 eV.", "Up to 12 eV, the mean ε₂, smoothed, has a peak of 3.2 at 8.4 eV.", "The order of its spins splits polarisations that the given structure makes alike, so the spread of the onsets is unsure, and the birefringence may owe something to that order.", "The remaining notes are on the crystal's structure and ground state.", "The magnetic order is undecided, since the lowest states are too close to rank with confidence.", "The gap depends on the order: in r²SCAN+U and on the same k-points, another state, with opposed spins and no net moment, has a gap that is 0.20 eV wider."]}, "run_times": {"this_property": ["HSE06 single point with band energies (20 atoms, 3×3×3 k-mesh, bands at 5 k-points, spin-polarised): 35 s on 16 vCPUs (AMD EPYC).", "r²SCAN+U single point with independent-particle optics, 2 runs (20 atoms, 6×6×6 k-mesh, spin-polarised): 3.5 min (1 k-point for the optics, 51 empty bands) and 42 min (69 empty bands) on 4 vCPUs.", "Together these used 3.2 vCPU-hours."]}}